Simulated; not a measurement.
{"formula": "BaMgF4", "space_group": "Cmc2_1", "property": "the electronic and static permittivities, Born charges and optical vibrations at Γ", "method": {"name": "the dielectric response, starting from the crystal as relaxed in PBEsol", "program": "our DFT code", "run_in": "PBEsol", "as_run": ["Our DFT code calculated the response to a field and the vibrations at Γ by perturbation theory in PBEsol, for the relaxed crystal."], "by_quantity": ["birefringence: PBEsol, of the electrons alone, at long wavelengths; in size", "refractive index: PBEsol, of the electrons alone, at long wavelengths"], "in_general": "Perturbation theory gives the electronic permittivity and, except in most magnets, the Born charges. Where it can't take the ground state's functional, another stands in. Harmonic vibrations give the ions' part. Against measurements, r²SCAN's electronic permittivity was typically 5% off (HSE06's 2%), at worst 31% high or 66% low, and the top frequency 3%. Across 120 crystals, r²SCAN's static permittivity was typically 4% off below 20, and 21% above. Our DFT code gives the electrons' response and force constants. A repeat uses VASP. Our own scripts take slopes where runs give only forces or Berry phases, impose symmetry and sum rules, find the modes, and apply Gonze and Lee's formulas."}, "notes": ["Our DFT code calculated the response to a field and the vibrations at Γ by perturbation theory in PBEsol, for the relaxed crystal."], "structure": {"cell": {"a": 4.091, "b": 14.569, "c": 5.823}, "sites": [["Ba", "4a", 0, 0.1507, 0], ["Mg", "4a", 0, 0.4156, 0.0436], ["F", "4a", 0, 0.079, 0.5575], ["F", "4a", 0, 0.3028, 0.2349], ["F", "4a", 0, 0.3365, 0.7734], ["F", "4a", 0, 0.4715, 0.3624]], "relaxed_in": "PBEsol", "starting_structure": "a measured one from the Crystallography Open Database"}, "values": {"electronic_permittivity": 2.34, "static_permittivity": 12.0, "refractive_index": 1.531, "birefringence": 0.033, "lowest_optical_vibration_at_Γ_in_cm⁻¹": 49, "highest_vibration_at_Γ_without_the_longitudinal_shift_in_cm⁻¹": 494, "highest_vibration_at_Γ_with_the_longitudinal_shift_in_cm⁻¹": 547}, "notes_on_the_results": {"notes": ["Electronic permittivity ε∞, with the ions held: 2.39 along a, 2.29 along b and 2.36 along c, with a mean of 2.34. Well below the gap and above the vibrations, the mean gives a refractive index of 1.531, and the birefringence is 0.033.", "Born charges in e, as means over directions: Ba +2.65 (principal values +2.31, +2.75 and +2.90), Mg +2.01, F1 −1.13 (principal values −1.30, −1.20 and −0.89), F2 −1.22 (principal values −1.44, −1.22 and −0.98), F3 −1.20 (principal values −1.32, −1.31 and −0.98), F4 −1.12. For a shift and a field along c they are +2.65, +2.08, −1.15, −1.20, −1.31 and −1.07.", "Static permittivity, with the ions free and the cell held: 8.30 along a, 18.9 along b and 8.73 along c, with a mean of 12.0. Of the 9.63 that the ions add to the mean, 4.30 comes from the vibration at 49 cm⁻¹ (kinetic energy 55% Ba and 41% F), 0.83 from that at 263 cm⁻¹ (56% F and 43% Mg) and 0.79 from that at 154 cm⁻¹ (64% F, 26% Ba and 10% Mg). The polar vibrations' mean frequency, weighted by what each adds and taken over inverse squares, is 69 cm⁻¹.", "Optical vibrations at Γ, without the longitudinal shift, run from 49 to 494 cm⁻¹, and number 33. The lowest one's kinetic energy is 55% Ba and 41% F, and the highest one's 66% F and 33% Mg. With the field that a long polar wave brings, the highest frequency in any direction is 547 cm⁻¹, and that vibration's kinetic energy is 50% Mg and 49% F."]}, "run_times": {"this_calculation": ["Our DFT code, PBEsol DFPT Γ-point phonons, permittivity and Born charges with their ground state (12 atoms, 48 k-points): 67 s on 16 vCPUs (AMD EPYC)."]}}